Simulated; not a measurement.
{"formula": "Ni8Pt2Sb", "space_group": "C2/m", "property": "Mössbauer parameters", "of": {"nucleus": "121Sb"}, "method": {"name": "r²SCAN", "program": "dft", "known_error": "In our tests its isomer shifts missed 16 measured ones by 0.5 mm/s on average, and its quadrupole couplings missed 83 measured ones of various elements, three of them Sb's, by 10% in the median."}, "notes": ["The parameters are for atoms at rest. Velocities are for the γ ray of 37.13 keV. The coupling is eQVzz, for the ground level's tabulated quadrupole moment Q of −543 mb (Stone, IAEA, INDC(NDS)-0833, 2021).", "The hyperfine field rests on the calculated magnetic order, leaves out its orbital and dipolar parts, and isn't given as a value. At Sb in Pd₂MnSb it was 15% too large (Phys. Rev. C 13, OSTI 7362589).", "The isomer shift is against InSb, from the density at the nucleus by a straight line that is fitted to the measured shifts of 16 sites. In our tests that line put InSb itself at +0.47 mm/s, and not at zero. How well it ranks similar crystals hasn't been tested.", "Spin–orbit coupling is left out, which can move the gradients at and beside Pt and Sb. In our tests it moved some heavy elements' by next to nothing, and Bi's in Bi₂Se₃ by over half.", "The gradients are those of the magnetic state, whose order, uneven filling of the orbitals or slight distortion can give a site a gradient or an asymmetry that the structure's symmetry forbids.", "Where the asymmetry is near 1, the signs and Vzz's axis say little.", "The remaining notes are on the crystal's structure and ground state.", "r²SCAN can give a metal moments that are too large, or that the real one lacks, and can choose the wrong order."], "values": {"sites": {"Sb": {"isomer_shift_mm_per_s": 3.17, "quadrupole_coupling_mm_per_s": 0.83, "Vzz_1e21_V_per_m2": 1.89, "asymmetry": 1.0, "contact_hyperfine_field_T": null}}}, "structure": {"cell": {"a": 13.088, "b": 3.684, "c": 5.797, "beta": 106.01}, "sites": [["Ni", "4i", 0.0884, 0, 0.4582], ["Ni", "4i", 0.1824, 0, 0.9099], ["Ni", "4i", 0.3629, 0, 0.8202], ["Ni", "4i", 0.4567, 0, 0.2819], ["Pt", "4i", 0.2772, 0, 0.3572], ["Sb", "2a", 0, 0, 0]], "relaxed_in": "r²SCAN", "starting_structure": "a calculated one from the Alexandria database"}, "ground_state": {"method": "r²SCAN", "program": "dft", "energy_above_hull_meV_per_atom": 55, "magnetic_order": "ferromagnetic"}, "notes_on_the_results": {"notes": ["At Sb the asymmetry is so near 1 that the quadrupole coupling and Vzz have no sign.", "At Sb the calculation gives a contact hyperfine field of +32.0 T, counted as positive along the crystal's net spin moment.", "By Löwdin's projections, Sb's valence shell holds 1.59 s and 3.68 p electrons, of which the p orbital along the axis of Vzz holds 1.23 electrons, and the two across it 1.23 each on average. These counts move charge from anions to cations, so they compare only between sites with like neighbours, and to about 0.03 electron. In our tests an imbalance of under 0.2 electron followed the gradient poorly. In a few test crystals an s electron was worth about −19 mm/s of shift, and a p electron +1."]}, "run_times": {"this_property": ["r²SCAN single point with electric field gradients, 2 runs (11 atoms, spin-polarised): 1.7 min (756 k-points) and 2.5 min (1,440 k-points) on 16 vCPUs (AMD EPYC).", "r²SCAN single point (11 atoms, 864 k-points, spin-polarised): 3.4 min on 16 vCPUs (Intel Xeon).", "Together these used 2.0 vCPU-hours."]}}